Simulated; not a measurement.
{"formula": "RbBa2PaO5", "space_group": "Immm", "property": "effective masses", "method": {"name": "r²SCAN without spin–orbit coupling or phonons, as the bare bands' conductivity masses, averaged over each edge's carriers at 300 K", "program": "The DFT code and BoltzTraP2 26.3.1", "known_error": "We have no test on f bands, whose masses depend strongly on the functional."}, "notes": ["A carrier's mass is the harmonic mean over directions.", "The distance to the next band is the least at one k-point, among the states within 0.1 eV of the edge.", "In reality an actinide's 5f bands are much changed by spin–orbit coupling and by correlation, which are left out, so the figures for any edge that is made of them are only a rough guide.", "Coordinates of k are in the reciprocal axes of the conventional cell.", "The remaining notes are on the crystal's structure and ground state.", "Few compounds of Pa have been made, so a missing competing phase is likelier than usual.", "Where empty 5f levels set the gap, that in r²SCAN can be far narrower than a hybrid functional's, and we haven't tested it against measurement.", "With spin–orbit coupling a gap in r²SCAN is usually too narrow, so it needn't be nearer the real one than the gap without."], "caution": "Some of these results are doubtful; see the notes after them.", "values": {"electron_mass_mₑ": 1.5, "electron_masses_by_direction_mₑ": {"along a": 1.2, "along b": 1.8, "along c": 1.9}, "electron_density_of_states_mass_mₑ": 2.3, "effective_density_of_conduction_states_at_300_K_per_cm3": 9e+19, "conduction_bottom_at": "near k = (0.3, 0.01, 1)", "distance_to_the_next_conduction_band_eV": 0.46, "hole_mass_mₑ": 1.9, "hole_masses_by_direction_mₑ": {"along c": 1.2, "along b": 2.1, "along a": 3.5}, "hole_density_of_states_mass_mₑ": 1.8, "effective_density_of_valence_states_at_300_K_per_cm3": 6.3e+19, "valence_top_at": "zone-boundary point k = (0, 0, 1)", "distance_to_the_next_valence_band_eV": 0.25}, "structure": {"cell": {"a": 4.432, "b": 6.614, "c": 12.456}, "sites": [["Rb", "2a", 0, 0, 0], ["Ba", "4j", 0.5, 0, 0.2739], ["Pa", "2c", 0.5, 0.5, 0], ["O", "2d", 0.5, 0, 0.5], ["O", "8l", 0, 0.2173, 0.3689]], "relaxed_in": "r²SCAN", "starting_structure": "a calculated one from the Alexandria database"}, "ground_state": {"method": "r²SCAN", "program": "dft", "energy_above_hull_meV_per_atom": 11, "magnetic_order": "none"}, "notes_on_the_results": {"notes": ["HSE06 puts the conduction bottom at Γ, so the electrons' masses may differ from these."]}, "run_times": {"this_property": ["r²SCAN single point with band energies, 3 runs (9 atoms, 48 k-points): from 9 s (bands at 1 k-point) to 16 s (bands at 139 k-points) on 4 vCPUs (AMD EPYC), summing to 37 s.", "r²SCAN single point with band energies, 3 runs (9 atoms, 48 k-points): from 9 s to 17 s (both of those: bands at 320 k-points) on 16 vCPUs (AMD EPYC), summing to 39 s.", "BoltzTraP2, band interpolation and Boltzmann transport (9 atoms, 6 bands, 411 irreducible k-points): 6 s on 4 vCPUs (Intel Xeon).", "Together these used 13 vCPU-minutes."]}}